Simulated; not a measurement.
{"formula": "Tb", "space_group": "P6_3/mmc", "property": "relaxed structure and ground state", "method": {"name": "PBE", "program": "our DFT code", "in_general": "The crystal is relaxed with density functional theory in our DFT code, a plane-wave PAW code, using PBE, a GGA functional, with spin. DFT starts from a learned potential's guess (PET-MAD or PET-OMat) where that lies near the starting structure, and from the starting structure too where the guess goes far. A few collinear magnetic orders are tried wherever a moment survives, and the relaxation keeps the starting symmetry unless such an order lowers it. All this is at 0 K, for perfectly ordered crystals, without zero-point energy, spin–orbit coupling, a Hubbard U or long-range dispersion forces.", "caveats": ["Holding 4f in the core can leave false steps in formation energy against La and Lu, which keep it in the valence. We haven't measured them in PBE. A frozen 4f shell overstates the lanthanides' contraction. In our r²SCAN tests against measured cells, insulators' volumes were typically 2% too large with Pr or Nd and 1 to 2% too small with Dy to Tm, against 0.5% too large with Y, La or Lu.", "Our PAW files hold the 4f electrons of Tb in the core, as those of a trivalent ion, so its 4f moments and levels are left out unless a method treats that shell by name."]}, "notes": ["Tb is calculated as trivalent, with its 4f electrons held in the core, so their moment and levels are left out. Its PAW file is pslibrary's, regenerated by Quantum ESPRESSO 7.5's atomic code with an added f projector that was set by agreement with VASP.", "Holding 4f in the core can leave false steps in formation energy against La and Lu, which keep it in the valence. We haven't measured them in PBE. A frozen 4f shell overstates the lanthanides' contraction. In our r²SCAN tests against measured cells, insulators' volumes were typically 2% too large with Pr or Nd and 1 to 2% too small with Dy to Tm, against 0.5% too large with Y, La or Lu."], "values": {"volume_Å3_per_atom": 32.45, "density_g_per_cm3": 8.13, "formation_energy_eV_per_atom": 0.0, "band_gap_eV": 0.0, "magnetic_order_without_4f_moments": "none"}, "structure": {"cell": {"a": 3.633, "c": 5.677}, "sites": [["Tb", "2c", "1/3", "2/3", 0.25]], "relaxed_in": "PBE", "starting_structure": "a measured one from the Crystallography Open Database", "before_relaxation": {"space_group": "P6_3/mmc", "cell": {"a": 3.601, "c": 5.694}, "sites": [["Tb", "2c", "1/3", "2/3", 0.25]]}}, "measured": ["Measured at an unlisted temperature: a = 3.601 Å and c = 5.694 Å (Spedding et al., Acta Crystallographica, 1956; COD 9010992). The relaxed volume is 1.5% larger."], "notes_on_the_results": {"notes": ["Relaxed Tb: space group P6_3/mmc, 2 atoms in the primitive cell, 32.45 Å³ per atom, 8.13 g/cm³", "Neighbours: Tb has 12 Tb (6 at 3.53 and 6 at 3.63 Å) [anticuboctahedron].", "Formation energy: 0.000 eV per atom, from hcp Tb (space group P6_3/mmc).", "Magnetism: no moments. No lower state came from starting with parallel or opposed spins. Tb's 4f moment is left out, since its 4f electrons are held in the core.", "Band gap (PBE): none, so it is a metal. The density of states at the Fermi level, averaged over about 0.1 eV, is 1.89 per eV per atom."]}, "run_times": {"this_calculation": ["Our DFT code, PBE single point, 6 runs: from 3 s (2 atoms, 196 k-points, spin-polarised) to 19 s (4 atoms, 576 k-points, spin-polarised, light settings) on 4 vCPUs (Intel Xeon), summing to 62 s.", "Our DFT code, PBE relaxation, 2 runs (2 atoms): 12 s (1,764 k-points, 5 steps) and 21 s (3,888 k-points, 4 steps) on 4 vCPUs (Intel Xeon).", "Our DFT code, PBE single point with band energies (2 atoms, 847 k-points, bands at 259 k-points): 5 s on 4 vCPUs (Intel Xeon).", "Together these used 6.7 vCPU-minutes."]}}